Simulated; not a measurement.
{"formula": "Dy2Ti3Si4", "space_group": "P4_12_12", "property": "plasma frequency and Fermi velocity", "method": {"name": "r²SCAN", "program": "Our DFT code and BoltzTraP2 26.3.1", "known_error": "In our tests on 28 metals, its plasma frequencies missed the measured ones by 13% in the median and were mostly too high, most of all in the magnets Fe and FeSn, at 1.7 and 2.6 times the measured."}, "notes": ["BoltzTraP2 interpolated the bands from 105 irreducible k-points. The sums over the Fermi surface are at 300 K, without spin–orbit coupling. The plasma frequency is Drude's, unscreened. All electrons are taken to have one mean free path λ, which isn't calculated. Correlations that make electrons heavier are left out.", "These are the figures of the magnetic order that is given, and can change much with that order.", "The remaining notes are on the crystal's structure and ground state.", "Dy is calculated as trivalent, with its 4f electrons held in the core, so their moment and levels are left out. Its PAW file is pslibrary's, regenerated with an added f projector that was set by agreement with VASP.", "r²SCAN can give a metal moments that are too large, or that the real one lacks, and can choose the wrong order."], "structure": {"cell": {"a": 7.044, "c": 12.929}, "sites": [["Dy", "8b", 0.0007, 0.3405, 0.0338], ["Ti", "4a", 0.6718, 0.6718, 0], ["Ti", "8b", -0.0082, 0.8469, 0.124], ["Si", "8b", 0.0475, 0.7096, 0.9357], ["Si", "8b", 0.1299, 0.204, 0.8162]], "relaxed_in": "r²SCAN", "starting_structure": "a measured one from the Crystallography Open Database"}, "values": {"plasma_frequency_eV": 1.7, "rms_fermi_velocity_1e5_m_per_s": 1.82, "resistivity_times_mean_free_path_1e-16_ohm_m2": 33.2, "lowest_plasma_frequency_eV": 1.27, "highest_plasma_frequency_eV": 1.88, "resistivity_times_mean_free_path_along_best_axis_1e-16_ohm_m2": 27.7, "resistivity_times_mean_free_path_along_worst_axis_1e-16_ohm_m2": 54.6, "spin_polarisation_of_current_percent": 7}, "ground_state": {"method": "r²SCAN", "program": "our DFT code", "energy_above_hull_meV_per_atom": 0, "magnetic_order_without_4f_moments": "ferromagnetic"}, "notes_on_the_results": {"notes": ["The plasma frequency is 1.88 eV in the ab plane and 1.27 along c, with a root mean square of 1.70.", "The resistivity times λ is 27.7 × 10⁻¹⁶ Ω m² in the ab plane and 54.6 along c, with a harmonic mean of 33.2.", "The mean plasma frequency is 1.25 eV for the majority spin and 1.16 eV for the minority spin, which add in squares. In these sums the two spins have 0.28 and 0.31 states per eV and atom, with root-mean-square velocities of 1.93 and 1.72 × 10⁵ m/s. With one relaxation time, the current's spin polarisation is 7%, in favour of the majority spin."]}, "run_times": {"this_property": ["Our DFT code, r²SCAN single point with band energies, 5 runs (36 atoms, 144 k-points, spin-polarised): from 92 s (bands at 24 k-points) to 7.8 min (bands at 320 k-points) on 16 vCPUs (AMD EPYC), summing to 22 min.", "BoltzTraP2, band interpolation and Boltzmann transport, 3 runs (36 atoms, 34 bands): from 3 s (50 irreducible k-points) to 4 s (105 irreducible k-points) on 4 vCPUs (AMD EPYC), summing to 11 s.", "Together these used 5.8 vCPU-hours."]}}